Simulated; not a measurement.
{"formula": "Nb2CSe", "space_group": "P6_3/mmc", "property": "plasma frequency and Fermi velocity", "method": {"name": "r²SCAN", "program": "The DFT code and BoltzTraP2 26.3.1", "known_error": "In our tests on 28 metals, its plasma frequencies missed the measured ones by 13% in the median and were mostly too high, most of all in the magnets Fe and FeSn, at 1.7 and 2.6 times the measured."}, "notes": ["BoltzTraP2 interpolated the bands from 160 irreducible k-points. The sums over the Fermi surface are at 300 K, without spin–orbit coupling. The plasma frequency is Drude's, unscreened. All electrons are taken to have one mean free path λ, which isn't calculated. Correlations that make electrons heavier are left out."], "values": {"plasma_frequency_eV": 4.14, "rms_fermi_velocity_1e5_m_per_s": 4.73, "resistivity_times_mean_free_path_1e-16_ohm_m2": 15.1, "lowest_plasma_frequency_eV": 2.57, "highest_plasma_frequency_eV": 4.73, "resistivity_times_mean_free_path_along_best_axis_1e-16_ohm_m2": 11.7, "resistivity_times_mean_free_path_along_worst_axis_1e-16_ohm_m2": 35.6}, "structure": {"cell": {"a": 3.42, "c": 11.796}, "sites": [["Nb", "4f", "1/3", "2/3", 0.586], ["C", "2a", 0, 0, 0], ["Se", "2c", "1/3", "2/3", 0.25]], "relaxed_in": "r²SCAN", "starting_structure": "a calculated one from the Alexandria database"}, "ground_state": {"method": "r²SCAN", "program": "dft", "energy_above_hull_meV_per_atom": 62, "magnetic_order": "none"}, "notes_on_the_results": {"notes": ["The plasma frequency is 4.73 eV in the ab plane and 2.57 along c, with a root mean square of 4.14. On their own k-mesh, these sums have 0.44 states per eV and atom at the Fermi level.", "The resistivity times λ is 11.7 × 10⁻¹⁶ Ω m² in the ab plane and 35.6 along c, with a harmonic mean of 15.1."]}, "run_times": {"this_property": ["r²SCAN single point with band energies, 2 runs (8 atoms, 576 k-points): 20 s (bands at 72 k-points) and 23 s (bands at 160 k-points) on 4 vCPUs (Intel Xeon).", "r²SCAN single point with band energies (8 atoms, 576 k-points, bands at 320 k-points): 14 s on 16 vCPUs (Intel Xeon).", "BoltzTraP2, band interpolation and Boltzmann transport, 2 runs (8 atoms, 5 bands): 6 s (160 irreducible k-points) and 8 s (72 irreducible k-points) on 4 vCPUs (AMD EPYC).", "Together these used 7.5 vCPU-minutes."]}}